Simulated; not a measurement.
{"formula": "CrTiV2O6", "space_group": "R3", "property": "magnetic ground state among collinear orders", "method": {"name": "r²SCAN+U (U = 1 eV on Cr, 1.4 eV on Ti and 1 eV on V)", "program": "dft", "known_error": "On oxides and halides with a U in our tests, it told rightly whether a magnet has a net moment or is an antiferromagnet in 158 of 184, missed measured ordered moments by 0.3 μB on average, and gave an order to 10 of 11 that really have none. Its competing phases and elements may have used any of our builds. Put on one zero, their energies agreed within 0.13 meV per atom in nine of ten, but about one magnetic run in fifty ended in another state."}, "notes": ["The moments are spins alone, and a site's is that within a sphere whose radius is about 0.4 of its atom's shortest bond.", "A label such as V2 counts that element's sites, in the structure's order.", "In our tests on oxides, the gap in r²SCAN with a U missed measured ones by 0.5 eV on average, and was about as often too wide as too narrow."], "caution": "Some of these results are doubtful; see the notes after them.", "values": {"magnetic_order": "antiferromagnetic", "kind_of_order_is_decided_in_this_method": true, "net_moment_μB_per_formula_unit": 0.0, "site_moments_μB": {"Cr": [2.39, -2.39], "Ti": [0.03, -0.03], "V2": [1.98, -1.98], "V1": [1.52, -1.52]}, "list_of_orders": [{"order": "the ground state's order (spins opposed in all of the Cr–V1 pairs at 2.79 Å, all of the Cr–V2 pairs at 2.97 Å and none of the Cr–V1 pairs at 3.43 Å)", "energy_meV_per_magnetic_atom": -78}, {"order": "spins opposed in none of the Cr–V1 pairs at 2.79 Å, all of the Cr–V2 pairs at 2.97 Å and none of the Cr–V1 pairs at 3.43 Å", "energy_meV_per_magnetic_atom": -64}, {"order": "Cr opposed to V (spins opposed in all of the Cr–V1 pairs at 2.79 Å, all of the Cr–V2 pairs at 2.97 Å and all of the Cr–V1 pairs at 3.43 Å)", "energy_meV_per_magnetic_atom": -52}, {"order": "parallel spins", "energy_meV_per_magnetic_atom": 0}]}, "structure": {"cell": {"a": 5.036, "c": 13.861}, "sites": [["Cr", "3a", 0, 0, 0], ["Ti", "3a", 0, 0, 0.4971], ["V", "3a", 0, 0, 0.1991], ["V", "3a", 0, 0, 0.6944], ["O", "9b", 0.0094, 0.6924, 0.5951], ["O", "9b", 0.0195, 0.3731, 0.7651]], "relaxed_in": "r²SCAN+U (U = 1 eV on Cr, 1.4 eV on Ti and 1 eV on V)", "starting_structure": "a calculated one from the Alexandria database"}, "ground_state": {"method": "r²SCAN+U", "program": "dft", "energy_above_hull_meV_per_atom": 14}, "notes_on_the_results": {"notes": ["By their coarse meshes of k-points, the list's energies can be several meV off.", "The crystal's relaxation began in space group P1 with 10 atoms in the primitive cell, and ended within 0.03 Å of the higher symmetry of space group R3.", "Another structure of this formula, one from our own calculations in space group R3 too but with its atoms arranged differently, lies 12 meV per atom below the crystal.", "Spins are opposed in all of the Cr–V1 pairs at 2.76 Å and in all of the Cr–V2 pairs at 2.93 Å.", "This is the lowest state found from 17 collinear starts. The list's distances and energies, per Cr or V atom, are from rougher runs with fewer k-points, on the structure relaxed from parallel spins. With the two compared states relaxed and with the full k-points, this state lies 89 meV per Cr or V atom below parallel spins. The list leaves out further states, from −41 up.", "The electrons with a U may settle in several states, and this is the lowest that a search found in this cell."]}}